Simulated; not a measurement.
{"formula": "Sr2NiZn", "space_group": "R3m", "property": "orbital make-up of the electronic states", "method": {"name": "r²SCAN+rVV10, with Löwdin's projections of the states", "program": "our DFT code", "known_error": "In our tests on 61 crystals, our DFT code and VASP agreed within 0.05 eV on a centre and 1 point on a share nine times in ten, but another choice of orbitals often changes a share by 10 to 60% of itself, and typically moves a centre by 0.1 eV, or by 0.3 for an early metal's d and 0.7 for a metal's p."}, "notes": ["Our DFT code projects the states on free atoms' orbitals, made orthogonal by Löwdin's method, and our own script averages over energy, so counts and shares are approximate.", "A shell's centre is the mean energy of the middle 80% of its filled states, over all its element's atoms, and its marks are the means around their 10% and 90% points. Its count includes its share of the bonds, so a formally empty shell has one too.", "In our tests against measurement (in arXiv:1505.05245 and arXiv:2007.11150), r²SCAN put the d states of Zn and Cd 1.6 to 3.2 eV too high.", "Energies are from the Fermi level, and states are counted down to −12 eV, or −17 for Zn 3d. A shell may have gaps between its marks, so its centre is a mean and needn't be a level. Weight in a distant band can pull a mark far out, and the centre too.", "Densities of states are of both spins, and are converged to about 5%, except beside narrow peaks and in dips. Those at the Fermi level are averaged over about 0.1 eV, so beside a steep edge they take in its tail.", "The rest of the states lies in shells that aren't named, such as most elements' outer s, or in no orbital, as between the atoms. Most metals' empty p shells aren't projected on, so their neighbours' counts and shares take in part of that weight.", "The empty d shell of Sr is projected on for the shares, and not for the counts.", "The d shell of Sr is wide enough to take in part of the neighbours' states, so its weight at the Fermi level can be too high."], "structure": {"cell": {"a": 4.238, "c": 23.704}, "sites": [["Sr", "3a", 0, 0, 0], ["Sr", "3a", 0, 0, 0.1721], ["Ni", "3a", 0, 0, 0.4191], ["Zn", "3a", 0, 0, 0.7528]], "relaxed_in": "r²SCAN+rVV10", "starting_structure": "a calculated one from the Alexandria database"}, "values": {"filled_shells": {"Ni 3d": {"electrons_per_atom": 9.2, "centre_eV": -1.49, "lower_mark_eV": -2.1, "upper_mark_eV": -1.0}, "Zn 3d": {"electrons_per_atom": 10.0, "centre_eV": -7.36, "lower_mark_eV": -7.4, "upper_mark_eV": -7.3}}, "states_at_the_fermi_level_per_eV_per_atom": 0.62, "mean_states_per_eV_per_atom_in_ranges_from_the_fermi_level": {"−1.5 to 0 eV": 1.27, "−0.3 to 0 eV": 0.54, "0 to 0.3 eV": 0.78, "0 to 1.5 eV": 0.9}, "shares_at_the_fermi_level_percent": {"Sr 4d": 49, "Ni 3d": 16, "the rest": 34}, "states_at_the_fermi_level_per_eV_per_atom_of_its_element": {"Sr 4d": 0.61, "Ni 3d": 0.41, "Zn 3d": 0.009}}, "ground_state": {"method": "r²SCAN+rVV10", "program": "our DFT code", "energy_above_hull_meV_per_atom": 7, "magnetic_order": "none"}, "notes_on_the_results": {"notes": ["Within 1.5 eV of the Fermi level the density of states, per eV and atom and averaged over about 0.1 eV, is highest (4.47) at −1.35 eV. It stays above half of that from −1.58 to −1.23 eV, which reaches beyond those 1.5 eV. Within 1.5 eV of the Fermi level it is lowest (0.26) at −0.80 eV."]}, "run_times": {"this_property": ["Our DFT code, r²SCAN+rVV10 single point with density of states, 2 runs (4 atoms, 10×10×10 k-mesh, 18×18×18 k-mesh for the density of states): 30 s each on 16 vCPUs (AMD EPYC).", "Of these, the runs added for the analysis of the shells (methods run: r²SCAN+rVV10) used 8.0 vCPU-minutes.", "Of these, the runs added for the analysis of the Fermi level (methods run: r²SCAN+rVV10) used 8.0 vCPU-minutes.", "A calculation may also rest on runs that weren't added for it."]}}